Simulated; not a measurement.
{"formula": "Er3Ga5O12", "space_group": "Ia-3d", "property": "band gap", "method": {"name": "HSE06, without phonons or spin–orbit coupling", "program": "our DFT code", "known_error": "In our tests on crystals other than halides to which it gave 4 to 6 eV, HSE06 missed 14 measured band gaps by 0.4 eV on average, nearly always too narrow, and 28 edges of absorption by as much, either way."}, "notes": ["Real 4f levels can lie within the gap, and absorb light below it.", "The remaining notes are on the crystal's structure and ground state.", "Er is calculated as trivalent, with its 4f electrons held in the core, so their moment and levels are left out. Its PAW file is pslibrary's, regenerated with an added f projector that was set by agreement with VASP."], "values": {"band_gap_eV": 5.32, "gap_type": "direct", "valence_top_at": "Γ", "conduction_bottom_at": "Γ", "least_direct_gap_eV": 5.32}, "structure": {"cell": {"a": 12.203}, "sites": [["Er", "24c", 0.125, 0, 0.25], ["Ga", "16a", 0, 0, 0], ["Ga", "24d", 0.375, 0, 0.25], ["O", "96h", 0.0269, 0.0565, 0.6503]], "relaxed_in": "r²SCAN", "starting_structure": "a measured one from the Crystallography Open Database"}, "ground_state": {"method": "r²SCAN", "program": "our DFT code", "energy_above_hull_meV_per_atom": 0, "band_gap_eV": 4.24, "magnetic_order_without_4f_moments": "none"}, "run_times": {"this_property": ["Our DFT code, HSE06 single point with band energies (80 atoms, 2×2×2 k-mesh, bands at 1 k-point): 4.8 min on 32 vCPUs (Intel Xeon)."]}}